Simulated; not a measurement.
{"formula": "Zr2Mo", "space_group": "Fd-3m", "property": "plasma frequency and Fermi velocity", "method": {"name": "r²SCAN", "program": "The DFT code and BoltzTraP2 26.3.1", "known_error": "In our tests on 28 metals, its plasma frequencies missed the measured ones by 13% in the median and were mostly too high, most of all in the magnets Fe and FeSn, at 1.7 and 2.6 times the measured."}, "notes": ["BoltzTraP2 interpolated the bands from 286 irreducible k-points. The sums over the Fermi surface are at 300 K, without spin–orbit coupling. The plasma frequency is Drude's, unscreened. All electrons are taken to have one mean free path λ, which isn't calculated. Correlations that make electrons heavier are left out."], "structure": {"origin_choice": 2, "cell": {"a": 12.543}, "sites": [["Zr", "16c", 0, 0, 0], ["Zr", "48f", 0.4351, 0.125, 0.125], ["Mo", "32e", 0.2105, 0.2105, 0.2105]], "relaxed_in": "r²SCAN", "starting_structure": "a calculated one from the Alexandria database"}, "values": {"plasma_frequency_eV": 2.11, "rms_fermi_velocity_1e5_m_per_s": 1.97, "resistivity_times_mean_free_path_1e-16_ohm_m2": 24.1}, "ground_state": {"method": "r²SCAN", "program": "dft", "energy_above_hull_meV_per_atom": 87, "magnetic_order": "none"}, "notes_on_the_results": {"notes": ["On their own k-mesh, these sums have 0.90 states per eV and atom at the Fermi level."]}, "run_times": {"this_property": ["r²SCAN single point with band energies, 9 runs (24 atoms, 5×5×5 k-mesh): from 18 s (bands at 16 k-points) to 2.6 min (bands at 320 k-points) on 16 vCPUs (Intel Xeon), summing to 12 min.", "BoltzTraP2, band interpolation and Boltzmann transport, 5 runs (24 atoms, 14 bands): from 3 s (22 irreducible k-points) to 7 s (286 irreducible k-points) on 4 vCPUs (Intel Xeon), summing to 23 s.", "Together these used 3.1 vCPU-hours."]}}